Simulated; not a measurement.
{"formula": "Pu3PN3", "space_group": "R-3", "property": "Bader charges", "method": {"name": "r²SCAN, with Bader's analysis of the density", "program": "our DFT code", "known_error": "In our tests on over 100 crystals, our DFT code's and VASP's mean charges of an element differed by 0.01 e in the median, and by about 0.3 e at most, in perchlorates, where our DFT code's match a calculation with all the electrons."}, "notes": ["A Bader charge is not an oxidation state: in a salt it's usually smaller, and in an alloy it also counts how the atoms share the space.", "Our own script averages the atoms' charges, and gives any maximum of the density on a bond between two like atoms of a non-metal or metalloid to those atoms.", "The values leave out spin–orbit coupling.", "The remaining notes are on the crystal's structure and ground state.", "A partly filled 5f shell has several states in r²SCAN, and a calculation can end in one that is up to 0.1 eV per atom above the lowest, with another gap and another ranking of the magnetic orders.", "r²SCAN puts the filled 5f levels of plutonium too high and the empty ones too low, so the real gap may be much wider than r²SCAN's. Spin–orbit coupling, which is left out, splits the 5f bands of plutonium, and may change the band gap markedly.", "r²SCAN can choose the wrong magnetic order, or give one to a crystal that really has none."], "caution": "The crystal's structure or ground state is in some doubt; see the notes after the results.", "values": {"mean_charges_e": {"Pu": 1.92, "P": -1.35, "N": -1.47}, "mean_basin_volumes_Å3": {"Pu": 19.8, "P": 26.9, "N": 13.8}}, "structure": {"cell": {"a": 6.659, "c": 19.985}, "sites": [["Pu", "18f", 0.0037, 0.3526, 0.4027], ["P", "6c", 0, 0, 0.1663], ["N", "18f", 0.0068, 0.3235, 0.6237]], "relaxed_in": "r²SCAN", "starting_structure": "a calculated one from the Alexandria database"}, "ground_state": {"method": "r²SCAN", "program": "our DFT code", "energy_above_hull_meV_per_atom": 65, "magnetic_order": "ferromagnetic", "kind_of_order_is_decided_in_this_method": false}, "notes_on_the_results": {"notes": ["The remaining notes are on the crystal's structure and ground state.", "The ground state's moments on plutonium are the spins alone, without the orbital moments that spin–orbit coupling brings. The real moments on plutonium, and their order, may be quite different, or they may vanish.", "The magnetic order is undecided, since the states that were compared may fill their orbitals differently."]}, "run_times": {"this_property": ["Our DFT code, r²SCAN single point with Bader charges (14 atoms, 432 k-points, spin-polarised): 11 min on 16 vCPUs (Intel Xeon)."]}}